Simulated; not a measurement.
{"formula": "Y4Co", "space_group": "Fdd2", "property": "a calculation that gave no result", "of": {"calculation": "the spins' linear response", "settings": {"transition": "Curie", "functional": "r2SCAN"}}, "method": {"name": "the spins' linear response, for the crystal as relaxed in r²SCAN", "program": "dft"}, "notes": ["The remaining notes are on the crystal's structure and ground state.", "r²SCAN puts the magnetic metals Cr, Fe and Co too low in energy beside many of their compounds, so one that has been made can seem unstable, most of all where that element is among its competing phases."], "caution": "The crystal's structure or ground state is in some doubt; see the notes after the results.", "structure": {"cell": {"a": 12.452, "b": 12.87, "c": 7.355}, "sites": [["Y", "16b", 0.1188, 0.1679, 0], ["Y", "16b", 0.1207, 0.1668, 0.5072], ["Co", "8a", 0, 0, 0.5088]], "relaxed_in": "r²SCAN", "starting_structure": "a calculated one from the Alexandria database"}, "ground_state": {"method": "r²SCAN", "program": "dft", "energy_above_hull_meV_per_atom": 69, "magnetic_order": "ferromagnetic", "kind_of_order_is_decided_in_this_method": false}, "notes_on_the_results": {"notes": ["The calculation in r²SCAN gave no ordering temperature. The response couldn't be completed, as happens where a moment dies on the finer mesh or the state is unstable, so there are no values.", "The remaining notes are on the crystal's structure and ground state.", "The magnetic order is undecided, since the lowest states are too close to rank with confidence. DFT often gives a metal weak moments that the real one lacks, so this one's may not be real."]}, "run_times": {"this_calculation": ["r²SCAN single point (10 atoms, 45 k-points, spin-polarised, light settings): 51 s on 4 vCPUs (Intel Xeon).", "r²SCAN single point with exchange couplings, stopped by an error (10 atoms, 7×7×7 k-mesh, spin-polarised): 5.8 min on 16 vCPUs (Intel Xeon).", "Together these used 96 vCPU-minutes."]}}